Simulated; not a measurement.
{"material": "amorphous SiO₂/largely crystalline HfO₂ with an oxide layer of Tl", "family": "dipole layers between amorphous silica and largely crystalline hafnia", "design": {"dopant": "Tl", "codopant": null, "share": 50}, "added_cations_1e14_per_cm2": {"Tl": 7.26}, "method": "Learned potentials made this structure. NEP89 quenched the two films, and PET-MAD relaxed them, and then, with every mass set to 25 u, melted the middle of the stack at 5000 K, held it at 3200 K for 4.5 ps, cooled it to 1400 K in 9 ps and then to 100 K, and relaxed it. r²SCAN at 500 eV (PAW, Γ point, dipole correction) then relaxed it for up to 12 steps, towards 0.12 eV/Å. Atoms tagged 0 stayed where the potentials put them, and those tagged 2 moved as one body. The undoped stacks' and crystalline oxides' values were calculated beforehand in the DFT code, with the same PAW files. A threshold shift is the vacuum step of a blank, which is the same stack with a layer of HfO₂, less this stack's.", "check_against_measurements": "This method missed its check: for six elements, differences between mean shifts were 0.32 V off, where 0.25 was allowed and predicting no change gives 0.44. That supports a large change's direction, and not its size. The other quantities are unchecked. No measured shift was compared for Tl.", "limits": "There is no silicon channel, gate metal or fixed charge, and the layer was put at the interface by hand. The potentials have no explicit long-range electrostatics. PET-MAD's energies favour large dipoles more than r²SCAN's do, so it probably exaggerates differences between layers. The slab's free faces can set its gap. The melt's height is fixed by an assumed volume for each oxide, which the added thickness mostly repeats.", "note": "This is one small glass. Its step scatters from glass to glass by 0.6 to 1.2 V, depending on the layer, so only the mean of many is a prediction. A state's shares are as the DFT code divides it among the atoms, and another division would give other shares.", "zero_of_the_shifts": "The blank only adds HfO₂ to HfO₂, which should shift nothing, yet its vacuum step lies 0.26 ± 0.05 V from that of the stack with no layer, for an unknown cause. So the zero of these shifts is unsure by about that much, and those from the blank were mostly more negative than the measured ones.", "threshold_shift_of_all_cells_V": {"mean": -1.111, "standard_error": 0.082, "cells": 122, "mean_from_the_stack_with_no_layer": -0.859}, "r2SCAN": {"vacuum_step_hafnia_less_silica_eV": -0.182, "slab_gap_eV": 3.233, "highest_filled_state_shares": {"O": 0.64, "Si": 0.0, "Hf": 0.05, "Tl": 0.31}, "lowest_empty_state_shares": {"O": 0.34, "Si": 0.02, "Hf": 0.05, "Tl": 0.6}, "threshold_shift_V": -0.92, "largest_force_left_eV_per_angstrom": 0.322, "dopants": {"Tl": {"effective_coordination_number": 3.54, "oxygen_bond_angstrom": 2.653, "share_of_its_oxygens_on_Si": 0.28, "share_of_its_oxygens_on_Hf": 0.72}}, "Si_O_Si_bridges": 47, "oxygens_on_one_Si": 2, "O_O_bonds": 0}, "structure_from_the_learned_potentials": {"cell_angstrom": [10.5, 10.5, 29.0], "elements": "O Si O Si O O Si Si O Si O Si O O O O Si O O O O Si Si O O O Si O O O O O Si O O O O Si O O O O Si O O Si Si Si O O O Si O O Si O O O O O O Si Si O O O O O Si Si Si Si O O O O O Hf O Hf O Hf O O O O Hf O O O Hf O O O Hf Hf O O O O O Hf O O O Hf O O O O O Hf Hf Hf Hf Hf Hf O O Hf O O O O Hf Hf O Hf O O Hf O Hf O O O O Hf Hf Hf O O O O O Tl Tl O O Tl Tl Tl Tl Tl Tl O", "tags": "110001111000001110101000011001101010100010010100000011001001111111111100121211121111221212211211111221221222122112122122212212122222111122121211111111111111", "positions_angstrom": [[1.419, 7.835, 13.272], [6.896, 2.336, 11.131], [5.775, 4.204, 5.419], [0.482, 7.724, 6.062], [7.397, 4.171, 7.429], [2.782, 3.807, 9.868], [5.748, 10.222, 10.849], [2.538, 8.541, 12.417], [6.749, 3.662, 12.115], [7.151, 4.893, 5.982], [1.87, 5.605, 8.298], [2.647, 4.184, 8.308], [4.549, 8.046, 6.32], [10.038, 4.964, 7.294], [6.949, 2.634, 9.546], [6.93, 5.33, 10.281], [6.295, 6.658, 9.664], [0.224, 9.252, 5.518], [7.556, 7.694, 9.625], [6.677, 8.81, 7.433], [5.702, 1.257, 11.439], [1.114, 0.074, 5.971], [10.056, 5.0, 5.663], [2.691, 8.866, 8.223], [0.391, 0.531, 7.339], [1.061, 4.7, 11.788], [2.511, 3.941, 11.469], [0.072, 7.45, 7.638], [1.223, 1.496, 5.189], [10.18, 5.858, 9.814], [0.29, 1.125, 11.969], [8.544, 4.627, 5.158], [2.877, 9.448, 9.717], [0.797, 4.043, 5.182], [2.503, 2.322, 11.895], [3.434, 2.932, 5.474], [6.932, 10.217, 9.747], [5.918, 7.465, 6.951], [4.088, 4.281, 7.573], [10.306, 6.548, 5.18], [4.002, 7.874, 12.915], [8.363, 1.619, 7.524], [0.286, 5.98, 8.318], [9.77, 3.352, 10.624], [2.669, 10.062, 6.024], [7.243, 5.218, 11.865], [9.507, 0.617, 8.146], [7.537, 9.067, 8.779], [5.611, 6.534, 8.244], [2.092, 7.518, 6.01], [8.942, 9.605, 8.251], [4.738, 3.371, 6.376], [8.232, 1.587, 11.688], [9.842, 1.042, 9.628], [7.131, 2.637, 7.914], [1.788, 3.089, 7.436], [8.873, 5.339, 12.075], [5.706, 2.26, 7.147], [6.842, 6.506, 6.014], [6.458, 6.438, 12.668], [4.414, 9.87, 10.034], [9.68, 1.785, 11.004], [5.412, 7.627, 12.148], [5.108, 7.177, 10.625], [3.586, 4.648, 12.384], [2.421, 8.319, 10.794], [6.075, 9.132, 12.03], [2.041, 0.314, 10.081], [1.864, 0.857, 11.617], [10.109, 4.859, 11.084], [1.808, 2.898, 5.798], [3.081, 8.616, 6.658], [10.38, 0.713, 14.961], [2.083, 8.996, 23.838], [8.223, 3.611, 16.425], [5.584, 8.994, 23.834], [8.048, 6.184, 17.75], [9.123, 4.36, 18.11], [8.415, 7.998, 19.952], [3.834, 2.597, 23.4], [2.651, 2.51, 19.213], [3.864, 0.938, 19.693], [0.696, 8.46, 16.16], [4.332, 4.395, 17.746], [3.836, 4.066, 22.009], [7.336, 4.065, 22.018], [6.177, 3.967, 16.85], [2.092, 6.553, 23.782], [2.319, 5.217, 20.18], [0.333, 4.069, 22.021], [7.333, 2.592, 23.404], [8.448, 7.264, 15.282], [5.75, 10.405, 20.186], [9.083, 6.552, 23.789], [3.887, 4.164, 19.648], [0.268, 1.147, 19.624], [8.356, 8.87, 17.333], [0.678, 0.629, 17.788], [0.006, 5.471, 17.152], [2.087, 3.745, 23.83], [7.338, 1.34, 21.818], [7.436, 9.453, 19.078], [3.842, 6.594, 21.824], [0.326, 1.343, 21.823], [5.715, 9.079, 15.814], [5.586, 5.184, 22.306], [0.331, 9.315, 22.024], [7.337, 6.593, 21.827], [6.197, 7.843, 18.512], [3.832, 9.314, 22.017], [9.082, 3.744, 23.838], [6.734, 7.481, 16.462], [4.786, 0.303, 16.248], [3.835, 7.846, 23.41], [1.183, 10.369, 16.055], [0.333, 7.848, 23.417], [9.084, 5.184, 22.314], [2.04, 0.093, 20.22], [5.585, 1.3, 23.77], [7.334, 7.845, 23.414], [3.833, 1.34, 21.818], [9.065, 0.15, 20.107], [7.336, 9.312, 22.02], [5.585, 6.55, 23.783], [9.709, 7.318, 16.763], [0.332, 2.596, 23.408], [5.25, 2.499, 19.861], [5.585, 10.428, 22.301], [0.336, 6.595, 21.832], [9.082, 8.996, 23.842], [2.082, 10.432, 22.307], [5.581, 3.742, 23.83], [7.3, 6.36, 19.69], [8.987, 5.272, 20.073], [7.099, 3.86, 18.698], [9.476, 2.663, 19.216], [2.082, 1.304, 23.774], [9.082, 10.432, 22.307], [7.237, 2.06, 19.709], [2.087, 5.185, 22.308], [2.519, 10.205, 12.568], [9.08, 1.302, 23.781], [5.945, 5.731, 15.95], [5.509, 5.419, 20.217], [3.029, 0.35, 15.417], [9.554, 8.671, 13.311], [2.617, 6.02, 14.458], [4.04, 0.002, 17.974], [5.42, 2.232, 16.179], [4.492, 2.74, 13.632], [3.696, 7.686, 19.505], [2.378, 3.225, 16.83], [9.933, 3.256, 14.658], [8.039, 0.527, 15.666], [0.362, 7.362, 19.662], [7.226, 0.865, 18.201]]}, "structure_after_r2SCAN": {"cell_angstrom": [10.5, 10.5, 29.0], "elements": "O Si O Si O O Si Si O Si O Si O O O O Si O O O O Si Si O O O Si O O O O O Si O O O O Si O O O O Si O O Si Si Si O O O Si O O Si O O O O O O Si Si O O O O O Si Si Si Si O O O O O Hf O Hf O Hf O O O O Hf O O O Hf O O O Hf Hf O O O O O Hf O O O Hf O O O O O Hf Hf Hf Hf Hf Hf O O Hf O O O O Hf Hf O Hf O O Hf O Hf O O O O Hf Hf Hf O O O O O Tl Tl O O Tl Tl Tl Tl Tl Tl O", "tags": "110001111000001110101000011001101010100010010100000011001001111111111100121211121111221212211211111221221222122112122122212212122222111122121211111111111111", "positions_angstrom": [[1.507, 7.859, 13.427], [6.906, 2.299, 11.136], [5.775, 4.204, 5.419], [0.482, 7.724, 6.062], [7.397, 4.171, 7.429], [2.777, 3.762, 9.846], [5.758, 10.192, 10.868], [2.588, 8.537, 12.496], [6.786, 3.638, 12.099], [7.151, 4.893, 5.982], [1.87, 5.605, 8.298], [2.647, 4.184, 8.308], [4.549, 8.046, 6.32], [10.038, 4.964, 7.294], [6.957, 2.617, 9.543], [6.982, 5.315, 10.265], [6.321, 6.635, 9.661], [0.224, 9.252, 5.518], [7.575, 7.678, 9.595], [6.677, 8.81, 7.433], [5.719, 1.221, 11.445], [1.114, 0.074, 5.971], [10.056, 5.0, 5.663], [2.691, 8.866, 8.223], [0.391, 0.531, 7.339], [1.146, 4.691, 11.784], [2.589, 3.897, 11.46], [0.072, 7.45, 7.638], [1.223, 1.496, 5.189], [10.207, 5.82, 9.816], [0.319, 1.054, 11.972], [8.544, 4.627, 5.158], [2.884, 9.403, 9.753], [0.797, 4.043, 5.182], [2.53, 2.303, 11.92], [3.434, 2.932, 5.474], [6.932, 10.2, 9.751], [5.918, 7.465, 6.951], [4.088, 4.281, 7.573], [10.306, 6.548, 5.18], [4.052, 7.84, 12.926], [8.363, 1.619, 7.524], [0.286, 5.98, 8.318], [9.852, 3.311, 10.644], [2.669, 10.062, 6.024], [7.301, 5.18, 11.849], [9.507, 0.617, 8.146], [7.537, 9.067, 8.779], [5.611, 6.534, 8.244], [2.092, 7.518, 6.01], [8.942, 9.605, 8.251], [4.738, 3.371, 6.376], [8.259, 1.559, 11.669], [9.863, 1.031, 9.621], [7.131, 2.637, 7.914], [1.788, 3.089, 7.436], [8.928, 5.298, 12.051], [5.706, 2.26, 7.147], [6.842, 6.506, 6.014], [6.502, 6.388, 12.66], [4.435, 9.8, 10.046], [9.72, 1.747, 11.015], [5.446, 7.579, 12.155], [5.141, 7.141, 10.631], [3.728, 4.603, 12.279], [2.421, 8.298, 10.86], [6.106, 9.09, 12.034], [2.076, 0.284, 10.104], [1.915, 0.835, 11.642], [10.185, 4.818, 11.096], [1.808, 2.898, 5.798], [3.081, 8.616, 6.658], [10.424, -0.381, 14.988], [2.188, 7.628, 23.933], [8.307, 2.225, 16.525], [5.688, 7.626, 23.929], [8.135, 4.851, 17.817], [9.227, 3.04, 18.197], [8.473, 6.66, 20.073], [3.939, 1.229, 23.496], [2.777, 1.157, 19.292], [3.975, -0.43, 19.778], [0.675, 7.216, 16.125], [4.454, 3.039, 17.846], [3.941, 2.698, 22.105], [7.44, 2.697, 22.114], [6.257, 2.643, 16.92], [2.197, 5.185, 23.878], [2.425, 3.847, 20.272], [0.438, 2.701, 22.117], [7.438, 1.224, 23.5], [8.467, 5.993, 15.339], [5.784, 8.967, 20.285], [9.188, 5.184, 23.885], [3.995, 2.798, 19.759], [0.375, -0.216, 19.706], [8.382, 7.535, 17.442], [0.757, -0.669, 17.825], [0.058, 4.16, 17.171], [2.192, 2.377, 23.925], [7.442, -0.028, 21.914], [7.498, 8.125, 19.218], [3.947, 5.226, 21.919], [0.431, -0.025, 21.919], [5.743, 7.776, 15.846], [5.691, 3.816, 22.402], [0.436, 7.947, 22.12], [7.441, 5.225, 21.923], [6.266, 6.492, 18.602], [3.937, 7.946, 22.113], [9.186, 2.376, 23.933], [6.785, 6.215, 16.548], [4.823, -0.983, 16.234], [3.94, 6.478, 23.506], [1.183, 9.146, 16.039], [0.438, 6.48, 23.513], [9.188, 3.816, 22.409], [2.148, -1.264, 20.294], [5.69, -0.068, 23.865], [7.439, 6.477, 23.51], [3.937, -0.028, 21.914], [9.208, -1.23, 20.196], [7.441, 7.944, 22.115], [5.69, 5.182, 23.879], [9.724, 6.013, 16.808], [0.437, 1.228, 23.503], [5.372, 1.141, 19.999], [5.689, 9.06, 22.396], [0.44, 5.227, 21.928], [9.186, 7.628, 23.937], [2.187, 9.064, 22.402], [5.686, 2.374, 23.926], [7.372, 5.01, 19.771], [9.088, 3.937, 20.142], [7.205, 2.57, 18.782], [9.599, 1.338, 19.312], [2.187, -0.064, 23.87], [9.187, 9.064, 22.403], [7.372, 0.816, 19.863], [2.192, 3.817, 22.403], [2.594, 10.199, 12.591], [9.185, -0.066, 23.876], [6.039, 4.422, 16.01], [5.605, 4.06, 20.319], [3.051, -0.97, 15.445], [9.442, 8.028, 13.458], [2.585, 5.974, 14.569], [4.204, -1.241, 17.997], [5.524, 0.926, 16.154], [4.659, 3.159, 13.946], [3.77, 6.326, 19.644], [2.434, 1.974, 16.935], [10.048, 2.188, 14.736], [8.088, -0.486, 15.983], [0.383, 6.004, 19.766], [7.34, -0.423, 18.406]]}, "run_times": ["melt and quench of 2 cells with the learned potential PET-MAD, 64 runs (156 atoms): 1,839 to 5,260 s each on 4 vCPUs (AMD EPYC, Intel Xeon).", "r²SCAN relaxation, 122 runs (156 atoms): 89 to 1,435 s each on 16 vCPUs (AMD EPYC, Intel Xeon).", "HSE06 single point, 4 runs (156 atoms): 441 to 870 s each on 16 vCPUs (AMD EPYC, Intel Xeon)."]}